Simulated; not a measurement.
{"material": "InSe on ZrNI", "family": "stacked monolayers of unlike semiconductors", "design": {"first": "ZrNI", "second": "InSe"}, "what": "The band offsets of one monolayer on another. The barrier for an electron is the second sheet's conduction edge less the first's, and for a hole the first's valence edge less the second's. Where a sheet's two faces are of different elements, the one named last faces the other sheet. A polar sheet's free structure may be given either way up. No sheet's stability was tested. Structures are Cartesian, in Å.", "method": "Each free sheet is relaxed in r²SCAN+rVV10 within its structure type, after a rough relaxation in PBEsol. Its band edges against the vacuum are HSE06's, with r²SCAN's shift by spin–orbit coupling. A slightly strained common cell, relaxed in r²SCAN+rVV10, adds the dipole that joining makes. It stands for a twisted or incommensurate stack, on which the spacing and binding depend. The sheets' mixing of states and screening of each other are left out, as are excitons, and an alloy is one ordered cell. All is in VASP, without spin polarisation.", "check_against_measurements": {"summary": "No barrier for electrons was scored against a measurement in this family. Five between dichalcogenides of Mo, W or Pt were missed by 0.07 eV on average (Baranowski 2017, Li 2021, Catanzaro 2023, Zhao 2024, Zhang 2025). The one that was found for another sheet, from MoS₂ into BN, is converted from two measurements for holes that disagree (Xing 2020, Huberich 2026), and the calculation is 1.3 eV under their mean. The barrier for holes failed its check, mostly through doubtful measurements that it missed by up to 2.8 eV, as from WSe₂ into SnS₂ (Zribi 2019). It was 0.4 to 0.5 eV too small into BN from three dichalcogenides (Ulstrup 2019, Sushko 2020, Magorrian 2022), and 0.4 too large from MoSe₂ into PbI₂ (Xiao 2020). From WS₂ into GaS it is 0.97 eV, against 0.58 for stoichiometric GaS and 0.92 for a sulphur-poor film (Lu 2021). The least change below is a guess from those misses. No binding energy was checked.", "properties": {"barrier for electrons": {"bar": "unchecked", "least_change_taken_as_resolved": "0.6 eV"}}, "failed": {"barrier for holes": "an error in a change of 1.12 eV, against a bar of 0.35 and 1.07 for predicting no change, mostly through three doubtful measurements among nine"}}, "caution": "Some of these results are doubtful; see the notes after them.", "first": {"name": "ZrNI", "formula": "ZrNI", "structure_type": "like β-ZrNCl", "edges_against_the_facing_vacuum_eV": {"r2SCAN": {"valence": -5.432, "conduction": -4.397}, "HSE06": {"valence": -5.728, "conduction": -4.191}, "HSE06_with_spin_orbit_shift": {"valence": -5.343, "conduction": -4.175}}, "edges_in_this_cell's_zone": ["Γ", "K"], "gap_eV": 1.168, "least_direct_gap_eV": 2.398, "vacuum_rise_from_far_to_facing_side_eV": -0.0, "before_relaxing": {"symbols": ["I", "Zr", "N", "N", "Zr", "I"], "cell": [[3.62, 0.0, 0.0], [-1.81, 3.135012, 0.0], [0.0, 0.0, 21.206068]], "positions": [[1.81, 1.045004, 7.0], [0.0, 0.0, 9.303034], [-0.0, 2.090008, 9.753034], [0.0, 0.0, 11.453034], [-0.0, 2.090008, 11.903034], [1.81, 1.045004, 14.206068]]}, "relaxed": {"symbols": ["I", "Zr", "N", "N", "Zr", "I"], "cell": [[3.727446, 0.0, 0.0], [-1.863723, 3.228063, 0.0], [0.0, 0.0, 20.955264]], "positions": [[1.863723, 1.076021, 7.0], [0.0, -0.0, 9.203664], [0.0, 2.152042, 9.609057], [0.0, -0.0, 11.346207], [0.0, 2.152042, 11.7516], [1.863723, 1.076021, 13.955264]]}}, "second": {"name": "InSe", "formula": "InSe", "structure_type": "like GaSe, with pairs of bonded cations", "edges_against_the_facing_vacuum_eV": {"r2SCAN": {"valence": -6.247, "conduction": -4.191}, "HSE06": {"valence": -6.51, "conduction": -4.098}, "HSE06_with_spin_orbit_shift": {"valence": -6.481, "conduction": -4.092}}, "edges_in_this_cell's_zone": ["0.26 Å⁻¹ from Γ", "Γ"], "gap_eV": 2.388, "least_direct_gap_eV": 2.426, "vacuum_rise_from_far_to_facing_side_eV": 0.0, "before_relaxing": {"symbols": ["Se", "In", "In", "Se"], "cell": [[4.0348, 0.0, 0.0], [-2.0174, 3.494239, 0.0], [0.0, 0.0, 19.238218]], "positions": [[0.0, 2.329493, 7.0], [0.0, 0.0, 8.199109], [0.0, 0.0, 11.039109], [0.0, 2.329493, 12.238218]]}, "relaxed": {"symbols": ["Se", "In", "In", "Se"], "cell": [[4.011502, 0.0, 0.0], [-2.005751, 3.474063, 0.0], [0.0, 0.0, 19.338105]], "positions": [[-0.0, 2.316042, 7.0], [-0.0, 0.0, 8.276036], [-0.0, 0.0, 11.062069], [-0.0, 2.316042, 12.338105]]}}, "alignment": "type I, with both carriers lowest in ZrNI", "barriers_from_first_into_second_eV": {"electron": 0.172, "hole": 1.049}, "stack": {"principal_strains": [[-0.0251, -0.0251], [0.0272, 0.0272]], "spacing_A": 3.636, "rigid_binding_meV_per_A2": 13.04, "rise_of_second_sheet_by_the_dipole_eV": 0.089, "before_relaxing": {"symbols": ["I", "Zr", "N", "N", "Zr", "I", "I", "Zr", "N", "N", "Zr", "I", "I", "Zr", "N", "N", "Zr", "I", "I", "Zr", "N", "N", "Zr", "I", "I", "Zr", "N", "N", "Zr", "I", "I", "Zr", "N", "N", "Zr", "I", "I", "Zr", "N", "N", "Zr", "I", "I", "Zr", "N", "N", "Zr", "I", "I", "Zr", "N", "N", "Zr", "I", "Se", "In", "In", "Se", "Se", "In", "In", "Se", "Se", "In", "In", "Se", "Se", "In", "In", "Se", "Se", "In", "In", "Se", "Se", "In", "In", "Se", "Se", "In", "In", "Se"], "cell": [[10.901599, 0.0, 0.0], [-5.450799, 9.441062, 0.0], [0.0, 0.0, 29.767369]], "positions": [[1.816933, 1.049007, 7.0], [0.0, 0.0, 9.203664], [0.0, 2.098014, 9.609057], [0.0, 0.0, 11.346207], [0.0, 2.098014, 11.7516], [1.816933, 1.049007, 13.955264], [0.0, 4.196028, 7.0], [-1.816933, 3.147021, 9.203664], [-1.816933, 5.245034, 9.609057], [-1.816933, 3.147021, 11.346207], [-1.816933, 5.245034, 11.7516], [0.0, 4.196028, 13.955264], [-1.816933, 7.343048, 7.0], [-3.633866, 6.294041, 9.203664], [-3.633866, 8.392055, 9.609057], [-3.633866, 6.294041, 11.346207], [-3.633866, 8.392055, 11.7516], [-1.816933, 7.343048, 13.955264], [5.4508, 1.049007, 7.0], [3.633866, 0.0, 9.203664], [3.633867, 2.098014, 9.609057], [3.633866, 0.0, 11.346207], [3.633867, 2.098014, 11.7516], [5.4508, 1.049007, 13.955264], [3.633867, 4.196028, 7.0], [1.816933, 3.147021, 9.203664], [1.816933, 5.245034, 9.609057], [1.816933, 3.147021, 11.346207], [1.816933, 5.245034, 11.7516], [3.633867, 4.196028, 13.955264], [1.816934, 7.343048, 7.0], [0.0, 6.294041, 9.203664], [0.0, 8.392055, 9.609057], [0.0, 6.294041, 11.346207], [0.0, 8.392055, 11.7516], [1.816934, 7.343048, 13.955264], [9.084666, 1.049007, 7.0], [7.267733, 0.0, 9.203664], [7.267733, 2.098014, 9.609057], [7.267733, 0.0, 11.346207], [7.267733, 2.098014, 11.7516], [9.084666, 1.049007, 13.955264], [7.267733, 4.196028, 7.0], [5.4508, 3.147021, 9.203664], [5.4508, 5.245034, 9.609057], [5.4508, 3.147021, 11.346207], [5.4508, 5.245034, 11.7516], [7.267733, 4.196028, 13.955264], [5.4508, 7.343048, 7.0], [3.633867, 6.294041, 9.203664], [3.633867, 8.392055, 9.609057], [3.633867, 6.294041, 11.346207], [3.633867, 8.392055, 11.7516], [5.4508, 7.343048, 13.955264], [6.539485, 1.069149, 22.767369], [8.096857, 2.867446, 21.491333], [8.096857, 2.867446, 18.7053], [6.539485, 1.069149, 17.429264], [3.424743, 3.766595, 22.767369], [4.982114, 5.564893, 21.491333], [4.982114, 5.564893, 18.7053], [3.424743, 3.766595, 17.429264], [-2.804742, 9.161488, 22.767369], [4.203428, 1.518723, 21.491333], [4.203428, 1.518723, 18.7053], [-2.804742, 9.161488, 17.429264], [0.31, 6.464041, 22.767369], [1.867372, 8.262339, 21.491333], [1.867372, 8.262339, 18.7053], [0.31, 6.464041, 17.429264], [-0.468686, 2.417872, 22.767369], [1.088686, 4.216169, 21.491333], [1.088686, 4.216169, 18.7053], [-0.468686, 2.417872, 17.429264], [4.203429, 7.812765, 22.767369], [0.31, 0.17, 21.491333], [0.31, 0.17, 18.7053], [4.203429, 7.812765, 17.429264], [7.318171, 5.115318, 22.767369], [-2.026057, 6.913616, 21.491333], [-2.026057, 6.913616, 18.7053], [7.318171, 5.115318, 17.429264]]}, "relaxed": {"symbols": ["I", "Zr", "N", "N", "Zr", "I", "I", "Zr", "N", "N", "Zr", "I", "I", "Zr", "N", "N", "Zr", "I", "I", "Zr", "N", "N", "Zr", "I", "I", "Zr", "N", "N", "Zr", "I", "I", "Zr", "N", "N", "Zr", "I", "I", "Zr", "N", "N", "Zr", "I", "I", "Zr", "N", "N", "Zr", "I", "I", "Zr", "N", "N", "Zr", "I", "Se", "In", "In", "Se", "Se", "In", "In", "Se", "Se", "In", "In", "Se", "Se", "In", "In", "Se", "Se", "In", "In", "Se", "Se", "In", "In", "Se", "Se", "In", "In", "Se"], "cell": [[10.901599, 0.0, 0.0], [-5.450799, 9.441062, 0.0], [0.0, 0.0, 29.958192]], "positions": [[1.817071, 1.048787, 7.000139], [-8.9e-05, 0.000142, 9.232345], [0.00025, 2.09714, 9.659006], [-0.000107, 0.000264, 11.423418], [0.000144, 2.097988, 11.851094], [1.812901, 1.056091, 14.085492], [0.0001, 4.196044, 7.000338], [-1.815824, 3.146551, 9.231889], [-1.815959, 5.244638, 9.659352], [-1.814137, 3.145926, 11.421658], [-1.816067, 5.244519, 11.848777], [0.001913, 4.198983, 14.089388], [-1.816774, 7.343017, 7.000526], [7.268532, 6.294357, 9.231708], [-3.634758, 8.391814, 9.659207], [7.270894, 6.294451, 11.420363], [-3.633833, 8.391563, 11.850205], [-1.817403, 7.340191, 14.092873], [5.451047, 1.048846, 7.00034], [3.633277, -0.000862, 9.231825], [3.633187, 2.097099, 9.657921], [3.631884, -0.002703, 11.421291], [3.633238, 2.09802, 11.844668], [5.439689, 1.049274, 14.071579], [3.633859, 4.19593, 7.000199], [1.81615, 3.146826, 9.231667], [1.81687, 5.245358, 9.658729], [1.814258, 3.147334, 11.419836], [1.817207, 5.246013, 11.847103], [3.637481, 4.202972, 14.053702], [1.816851, 7.343058, 7.000398], [4.6e-05, 6.294274, 9.232035], [-0.000123, 8.392221, 9.659528], [-6.5e-05, 6.295129, 11.422955], [-0.000509, 8.391996, 11.849236], [1.821694, 7.346745, 14.088502], [9.084826, 1.049031, 7.0], [7.268036, -0.000159, 9.232026], [7.269107, 2.097764, 9.658314], [7.267392, -0.001023, 11.422084], [7.267721, 2.097276, 11.847042], [9.082181, 1.045499, 14.092659], [7.267992, 4.196206, 7.000265], [5.451262, 3.146386, 9.23095], [5.450956, 5.245643, 9.657563], [5.451439, 3.145445, 11.416187], [5.451412, 5.244969, 11.843423], [7.267269, 4.184617, 14.066177], [5.450791, 7.343135, 7.000127], [3.63366, 6.295542, 9.231303], [3.633935, 8.393434, 9.658968], [3.633434, 6.297837, 11.418992], [3.634015, 8.392392, 11.85054], [5.460292, 7.339719, 14.0793], [6.539625, 1.070108, 22.956288], [8.097488, 2.869099, 21.738208], [8.101015, 2.869237, 18.937229], [6.547786, 1.070455, 17.72062], [3.422008, 3.765224, 22.955097], [4.982386, 5.564583, 21.737496], [4.982176, 5.568848, 18.937591], [3.420819, 3.759349, 17.733807], [-2.805509, 9.161861, 22.956841], [4.202656, 1.518528, 21.736425], [4.204233, 1.512783, 18.937746], [-2.801605, 9.157371, 17.709826], [0.3114, 6.464295, 22.958192], [1.866369, 8.262018, 21.73863], [1.86533, 8.25884, 18.9385], [0.307956, 6.462523, 17.707707], [-0.468708, 2.417187, 22.957039], [1.086609, 4.21625, 21.737723], [1.081037, 4.215543, 18.938227], [-0.467547, 2.418045, 17.705711], [4.204033, 7.81305, 22.955739], [0.310434, 0.170174, 21.734538], [0.309706, 0.171425, 18.930743], [4.195857, 7.813945, 17.713031], [7.318535, 5.115802, 22.957257], [-2.025829, 6.914109, 21.736551], [-2.023625, 6.916669, 18.93824], [7.318748, 5.125288, 17.723353]]}}, "notes_on_the_results": {"warnings": ["One barrier is too near zero for this method to settle the type of alignment."]}, "run_times": ["r²SCAN+rVV10 relaxation of a free sheet in VASP, on 9×9 k-points (6 atoms): 434 s on 16 vCPUs (AMD EPYC).", "r²SCAN and HSE06 bands of a free sheet in VASP, on 12×12 k-points, 2 runs (4 to 6 atoms): 353 to 520 s each on 16 vCPUs (AMD EPYC).", "r²SCAN bands of a free sheet with spin–orbit coupling in VASP, on 24×24 k-points, 2 runs (4 to 6 atoms): 272 to 667 s each on 16 vCPUs (AMD EPYC, Intel Xeon).", "r²SCAN+rVV10 relaxation of a free sheet in VASP, on 8×8 k-points (4 atoms): 367 s on 16 vCPUs (AMD EPYC).", "r²SCAN+rVV10 search for the stack's spacing in VASP, on 2×2 k-points (82 atoms): 1,656 s on 60 vCPUs (AMD EPYC).", "r²SCAN+rVV10 relaxation of the stack in VASP, on 2×2 k-points (82 atoms): 2,661 s on 60 vCPUs (Intel Xeon).", "r²SCAN+rVV10 energy and dipole of the stack in VASP, on 2×2 k-points (82 atoms): 1,240 s on 60 vCPUs (AMD EPYC).", "r²SCAN+rVV10 energy and dipole of the stack's lower sheet in VASP, on 2×2 k-points (54 atoms): 349 s on 60 vCPUs (Intel Xeon).", "r²SCAN+rVV10 energy and dipole of the stack's upper sheet in VASP, on 2×2 k-points (28 atoms): 234 s on 60 vCPUs (Intel Xeon)."]}